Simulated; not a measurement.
{"formula": "Y4IrSe2S", "space_group": "Imma", "property": "band gap", "method": {"name": "HSE06, without phonons or spin–orbit coupling", "program": "dft", "known_error": "In our tests HSE06 closed several narrow gaps, of up to 0.3 eV, and an optical one of 0.75 eV. A zero can also be false where the real crystal has a lower symmetry."}, "notes": ["The calculation keeps the crystal's symmetry, so it could miss a gap that needs orbitals or charges to order, or atoms to pair."], "structure": {"cell": {"a": 8.002, "b": 8.201, "c": 11.595}, "sites": [["Y", "8h", 0, 0.0239, 0.2531], ["Y", "8i", 0.2421, 0.25, 0.4908], ["Ir", "4c", 0.25, 0.25, 0.25], ["Se", "4a", 0, 0, 0], ["Se", "4d", 0.25, 0.25, 0.75], ["S", "4b", 0, 0, 0.5]], "relaxed_in": "r²SCAN", "starting_structure": "a calculated one from the Alexandria database"}, "values": {"band_gap_eV": 0.0, "band_gap_with_spin_orbit_eV": null}, "ground_state": {"method": "r²SCAN", "program": "dft", "energy_above_hull_meV_per_atom": 26, "band_gap_eV": 0.0, "band_gap_with_spin_orbit_eV": 0.0, "magnetic_order": "none"}, "notes_on_the_results": {"notes": ["HSE06 with spin–orbit coupling wasn't run, since so plain a metal would have no gap with it either."]}, "run_times": {"this_property": ["HSE06 single point with band energies (16 atoms, 48 k-points, bands at 8 k-points): 80 s on 16 vCPUs (Intel Xeon).", "HSE06 single point (16 atoms, 48 k-points): 33 s on 16 vCPUs (AMD EPYC).", "Together these used 30 vCPU-minutes."]}}